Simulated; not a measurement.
{"property": "capture of carriers at a defect's level", "host": "wurtzite GaN", "formula": "GaN", "space_group": "P6_3mc", "defect": "Ge on a site of Ga next to an interstitial F", "symbol": "Ge_Ga–F_i", "level": "(+1/0)", "series": ["Capture at the levels of Ge_Ga–F_i in wurtzite GaN", "Capture at the (+1/0) level of Ge_Ga in wurtzite GaN, alone and with a neighbouring defect", "Capture at the (+1/0) level of F_i in wurtzite GaN, alone and with a neighbouring defect"], "method": "Every value is calculated by DFT, and not measured, in our plane-wave PAW DFT code. Each is under its method's name: the screened hybrid HSE06; DD-r²SCAN, which is r²SCAN with a share of 1/ε∞ = 0.184 of unscreened exact exchange; the middle-range hybrid HISS; or plain r²SCAN, whose gap is too narrow. The cell has 156 sites, on r²SCAN's lattice, with one mean-value k-point and smooth cutoffs centred on 510 eV (HSE06 and HISS) and 570 eV (DD-r²SCAN and r²SCAN). Each charge's start came from a search of many sites, shapes and spins in r²SCAN and HSE06, on an earlier build. HSE06 relaxed those starts. To find two states that a downhill path joins, one charge's structure is then given the other charge and relaxed. Each method relaxed both states at those spins, and followed each along the line through the minima, with closed shells kept unpolarised. Lower electronic states were searched for at both minima's structures, and not at the other points. The points take a looser SCF tolerance than the default, which moved a test's energy by under 0.2 meV. Where the carrier leaves its orbital on the defect, the difference of the two curves is extended as a straight line. Levels have Kumagai and Oba's correction (Phys. Rev. B 89, 195205), and count from that method's own band edges. The ions beyond the cell are added, as a second vibration that a point charge displaces, to the relaxation energies, Huang–Rhys factors, light, barriers and cross-sections. Cross-sections follow Alkauskas, Yan and Van de Walle (Phys. Rev. B 90, 075202), on each method's anharmonic curves. All take HSE06's electron–phonon coupling with the bands within 26 meV of the edge, uncorrected for the cell's charge, and a point charge's Sommerfeld factor at HSE06's harmonic mean mass. That analysis is by our own code. There is no spin–orbit coupling, dispersion term, vibrational entropy or narrowing of the gap by vibrations.", "lab_check": {"result": "This kind missed most of the marks that were set before it was compared with measurements. Only its levels passed. The figures are HSE06's, mostly for Si, Ge and GaN, and no gate oxide or silicon nitride was checked.", "levels": "Passed in HSE06 and DD-r²SCAN, and missed in the other two. 55 of 57 were found, and missed by 0.13 eV on average (10% of the gap), and by up to 0.67. DD-r²SCAN's missed by 0.13, HISS's by 0.18 and r²SCAN's by 0.28. Differences within a host missed by 0.14 eV, which is 90% of their mean size, though those over 0.2 eV had the right sign in 93% of pairs. The only three in oxides (Ga₂O₃ and ZnO) were all about 0.4 eV too shallow (34 to 71% of their depth). HSE06's gaps of GaN and AlN are 8% too narrow, and the other hybrids' 5 to 16% too wide. Oxides' gaps may be further off.", "relaxation_energies": "Missed. 20 were too large by 0.17 eV on average (53% of the measured mean), as an offset and not a factor, and the other hybrids' were larger still. In GaN about 0.07 eV of that comes from how the measured ones are defined. Changes within a host were good to 28%, and those over 0.1 eV had the right sign in 96% of pairs. Ten phonon energies were 37% too low, largely as they leave out the ions beyond the cell.", "light": "Missed. All 16 energies were too low, by 0.45 eV on average (17%; DD-r²SCAN's missed by 12% and HISS's by 11%) and by up to 1.3 in ZnO, though changes over 0.2 eV within a host all had the right sign. Ten widths in GaN were within 11% on average, but their order was unreliable.", "cross_sections": "Missed badly. 30 of 44 got a value. The 16 that release under three times their relaxation energy were off by a median factor of 10, and by up to 10⁵. The other 14 were off by a median factor of about 6,000, and by up to 10¹⁰ or more, nearly all too low, as were all 7 at attractive centres.", "barriers": "Missed. The cross-sections' own had a value for only 11, which missed by 0.02 eV on average, or as much as their size. Of the 16 classical barriers on the curves, 8 were under 0.1 eV, and the rest were 0.12 to 2.3 eV. So a high barrier or a small cross-section here doesn't show that the real capture is slow."}, "known_error": "A random sample, of 69 levels of 25 defects, was repeated in HSE06 in a cell about twice as large, at one k-point. In gaps over 2 eV the levels moved by 0.3% of the gap on average, the relaxation energies by 1.5% of their mean and the barriers by 5% of theirs. In narrower gaps those were 1.3%, 7% and 27%, the last mostly in a few cases. Cross-sections typically moved under twofold, but at worst by over 10⁵ (in Ge). By the later, fuller set of those repeats, about one in nine distances between the minima, and one in seven Huang–Rhys factors, moved by 10% or more. Searching 26 crossings in all coordinates changed their barriers by about 20% of their mean, and lowered 5 by over 0.1 eV. In a small cell, VASP's HSE06 repeated 172 sums of the two relaxation energies to 0.3% of their mean in the wider gaps, and to 0.5% in the narrower. In one more it ended in another electronic state, and was 55% higher. A barrier that rests on an extended curve is rough. Searching 61 defects again, with three times the random moves, found a lower state at 7 of their 183 stable charges (4%).", "definitions": "Q is the mass-weighted distance along the straight line from the higher charge's minimum (x = 0) to the lower's (x = 1). A charge's relaxation energy is its energy at the other's structure above its own minimum. Its phonon energy is from the cell's curvature along Q about that minimum, and its Huang–Rhys factor counts the phonons in its relaxation. A barrier on the curves is the least classical energy at which the two states meet, with the carrier at its band's edge. Tunnelling or a crossing off the line can make a real activation energy far lower, and a repulsive centre's field adds to it. Marcus's is (released − λ)²/4λ, for the mean relaxation energy λ, where the two are within twofold. A capture is inverted if it releases more than the final charge's relaxation energy. Light's energies are vertical ones, between the level and that band's edge. They're given where they lie in the gap and both charges keep the carrier on the defect, and don't show that it glows. A width is at half height, for a Gaussian. It takes one vibration along the line for all those in the cell, and so is narrower than they would give wherever soft and stiff ones both take part. A cross-section is for direct capture by many phonons alone, into one final structure, and is the coefficient over √(3kT/m), with the density-of-states mass. It leaves out capture through excited or hydrogen-like states, other vibrations, Auger capture and light, so a real one can be far larger. The carrier is taken to be in its band, though many oxides trap holes by themselves. A host's atom between the sites, with an empty site beside it, has sometimes just swung aside by about 1 Å, with its bonds whole. A small v is a vacancy.", "notes_with_values_in_HSE06_unless_they_name_another_method": ["Some of these results are doubtful; see the notes after them."], "band_gap_eV": {"HSE06": 3.21, "DD-r²SCAN": 3.69, "HISS": 4.06, "r²SCAN": 2.36}, "level_above_valence_band_eV": {"HSE06": 0.2, "DD-r²SCAN": 0.49, "HISS": 0.67, "r²SCAN": -0.31}, "distance_between_the_minima_u½Å": {"HSE06": 5.79, "DD-r²SCAN": 5.75, "HISS": 5.88, "r²SCAN": 5.58}, "longest_move_of_an_atom_Å": {"HSE06": 0.55, "DD-r²SCAN": 0.55, "HISS": 0.56, "r²SCAN": 0.52}, "part_of_each_relaxation_energy_from_ions_beyond_the_cell_eV": 0.14, "states": [{"charge": 1, "net_spin_μB": 1, "structure_in_HSE06": "One Ge lies on a 4-fold site of Ga, with 4 N at 1.89 to 1.91 Å and 1 F at 2.30 Å. One F lies between the sites, with 3 Ga at 1.86 to 2.42 Å, 3 N at 2.15 to 2.42 Å and 1 Ge at 2.30 Å. Those two atoms are 2.30 Å apart. Of the host's other atoms, these have drawn apart: Ga–N from 1.95 to 3.02 Å.", "relaxation_is_a_rough_one_from_an_extended_curve_in": "HSE06, DD-r²SCAN, HISS and r²SCAN", "relaxation_energy_eV": {"HSE06": 1.3, "DD-r²SCAN": 1.41, "HISS": 1.57, "r²SCAN": 1.02}, "phonon_energy_meV": {"HSE06": 19, "DD-r²SCAN": 20, "HISS": 21, "r²SCAN": 18}, "Huang_Rhys_factor": {"HSE06": 61.0, "DD-r²SCAN": 65.0, "HISS": 69.0, "r²SCAN": 49.0}}, {"charge": 0, "net_spin_μB": 0, "structure_in_HSE06": "One Ge lies on a 4-fold site of Ga, with 4 N at 1.92 to 1.93 Å and 1 F at 1.94 Å. One F lies between the sites, with 1 Ge at 1.94 Å, 5 Ga at 1.99 to 2.58 Å and 6 N at 2.27 to 2.42 Å. Those two atoms are 1.94 Å apart. Only an atom's twelve nearest neighbours are counted, and others may be as near as the last.", "relaxation_energy_eV": {"HSE06": 2.06, "DD-r²SCAN": 2.09, "HISS": 2.14, "r²SCAN": 1.98}, "phonon_energy_meV": {"HSE06": 41, "DD-r²SCAN": 41, "HISS": 41, "r²SCAN": 41}, "Huang_Rhys_factor": {"HSE06": 48.0, "DD-r²SCAN": 49.0, "HISS": 50.0, "r²SCAN": 46.0}}], "electron_capture": {"reaction": "Ge_Ga–F_i(+1) + e⁻ → Ge_Ga–F_i(0)", "centre": "attractive", "energy_released_eV": {"HSE06": 3.02, "DD-r²SCAN": 3.2, "HISS": 3.38, "r²SCAN": 2.68}, "barrier_on_the_curves_eV": {"HSE06": 0.48, "DD-r²SCAN": 0.67, "HISS": "not found, as the level stops moving", "r²SCAN": 0.21}, "Marcus's_barrier_eV": {"HSE06": 0.26, "DD-r²SCAN": 0.3, "HISS": 0.32, "r²SCAN": 0.23}, "emitted_light_eV": {"HSE06": 0.95, "DD-r²SCAN": 1.11, "HISS": 1.25, "r²SCAN": 0.7}, "its_width_at_0_K_eV": {"HSE06": 0.39, "DD-r²SCAN": 0.4, "HISS": 0.39, "r²SCAN": 0.39}, "doubts_on_the_cross_section": "An attractive centre often captures much faster through its hydrogen-like states.", "direct_multiphonon_cross_section_at_300_K_cm²": {"HSE06": 3.6e-20, "DD-r²SCAN": 2.8e-21, "r²SCAN": 1.8e-18}, "its_range_among_the_hybrids_in_decades": 1.1, "in_HSE06": {"coupling_eV_per_u½Å": 0.0051, "coupling_taken_at": "Ge_Ga–F_i(+1)", "Sommerfeld_factor_at_300_K": 7.4, "coefficient_at_300_K_cm³_per_s": 9.3e-13, "cross_section_cm²": {"150 K": 9.7e-21, "450 K": 1.1e-19}, "its_activation_energy_near_300_K_eV": 0.07}}, "hole_capture": {"reaction": "Ge_Ga–F_i(0) + h⁺ → Ge_Ga–F_i(+1)", "centre": "neutral", "energy_released_eV": {"HSE06": 0.2, "DD-r²SCAN": 0.49, "HISS": 0.67, "r²SCAN": -0.31}, "barrier_rests_on_an_extended_curve_in": "HSE06, DD-r²SCAN and r²SCAN", "barrier_on_the_curves_eV": {"HSE06": 0.39, "DD-r²SCAN": 0.27, "HISS": 0.26, "r²SCAN": 0.62}, "Marcus's_barrier_eV": {"HSE06": 0.33, "DD-r²SCAN": 0.23, "HISS": 0.19, "r²SCAN": 0.55}, "absorbed_light_that_frees_the_carrier_eV": {"HSE06": 2.26, "DD-r²SCAN": 2.58, "HISS": 2.81, "r²SCAN": 1.67}, "doubts_on_the_cross_section": "The coupling along the line is very weak, as it is where symmetry forbids it, so other vibrations, or a band just past the edge, may carry the capture.", "direct_multiphonon_cross_section_at_300_K_cm²": {"HSE06": 3e-23, "DD-r²SCAN": 3.7e-21, "HISS": 5.7e-21, "r²SCAN": "under 1e-24"}, "its_range_among_the_hybrids_in_decades": 2.3, "in_HSE06": {"coupling_eV_per_u½Å": 0.0009, "coupling_taken_at": "Ge_Ga–F_i(+1)", "Sommerfeld_factor_at_300_K": 1.0, "coefficient_at_300_K_cm³_per_s": 3e-16, "cross_section_cm²": {"150 K": "under 1e-24", "450 K": 2.1e-21}, "its_activation_energy_near_300_K_eV": 0.33}}, "agreement_between_methods": {"the_level_lies": {"in the gap's lower half": "HSE06, DD-r²SCAN and HISS", "outside the gap": "r²SCAN"}, "the_lower_barrier_on_the_curves_is": {"the hole's": "HSE06 and DD-r²SCAN", "the electron's": "r²SCAN"}, "the_electron's_capture_is": {"inverted": "HSE06, DD-r²SCAN, HISS and r²SCAN"}, "the_hole's_capture_is": {"not inverted": "HSE06, DD-r²SCAN, HISS and r²SCAN"}, "range_of_λ_among_the_hybrids_as_percent_of_its_mean": 10}, "atoms_in_HSE06": {"orbital_that_takes_the_carrier": "By Löwdin's projections at x = 0.4 and one k-point, which can make like atoms differ, it has 64% on N5 (mostly p), 8% on N8 (mostly p) and 6% on F1 (mostly p), and 4% on the half of the atoms that is furthest from the defect.", "bonds_and_near_distances_that_change_most_Å_from_+1_to_0": ["Ga1–N5 3.019 → 2.006", "Ge1–F1 2.302 → 1.943", "Ga2–F1 2.310 → 1.990", "Ga1–F1 1.863 → 1.989", "N3–Ga1 1.969 → 2.063", "Ga1–N6 1.915 → 1.988"], "columns": "atom | place at x = 0, in Å from the defect's middle | move to x = 1, in Å | moments at x = 0 and 1, in μB | Bader charges likewise", "nearest_atoms": ["Ge1 | -0.21 -1.03 -0.46 | -0.03 0.02 0.01 | 0.00 0.00 | 2.14 2.18", "F1 | 0.21 1.03 0.46 | -0.46 -0.27 -0.14 | 0.07 0.00 | -0.82 -0.86", "Ga1 | 1.27 1.67 -0.94 | 0.06 0.04 0.49 | 0.01 0.00 | 1.76 1.75", "N1 | -1.77 -0.17 -1.09 | -0.08 -0.06 -0.06 | 0.00 0.00 | -1.67 -1.67", "N2 | -0.24 -2.83 -1.07 | 0.00 -0.01 0.00 | 0.00 0.00 | -1.68 -1.67", "N3 | 1.34 -0.27 -1.24 | 0.02 0.04 0.09 | 0.00 0.00 | -1.66 -1.67", "N4 | -0.24 -1.12 1.45 | 0.00 -0.06 0.03 | 0.00 0.00 | -1.64 -1.64", "N5 | 1.43 1.75 2.08 | 0.01 0.00 -0.52 | 0.70 0.00 | -1.24 -1.65", "Ga2 | -1.80 1.73 -0.44 | -0.02 -0.01 -0.01 | 0.00 0.00 | 1.73 1.75", "Ga3 | 1.35 -0.18 2.21 | 0.01 0.06 -0.09 | 0.02 0.00 | 1.72 1.69", "Ga4 | -0.29 2.64 2.22 | 0.05 -0.03 -0.09 | 0.01 0.00 | 1.72 1.69", "N6 | -0.31 2.70 -1.26 | 0.06 -0.01 0.10 | 0.00 0.00 | -1.68 -1.68", "N7 | -1.88 1.72 1.53 | -0.04 0.03 0.03 | 0.00 0.00 | -1.65 -1.65", "N8 | 2.98 2.64 4.15 | -0.01 -0.01 -0.04 | 0.07 0.00 | -1.66 -1.69"]}, "curves_in_HSE06": {"columns": "x | Q in u½Å | the cell's energy in eV above its own minimum, of Ge_Ga–F_i(+1) | of Ge_Ga–F_i(0). Brackets mark a point that the curve leaves out, as one charge's electrons are changing their state there or before it, and a dash one that wasn't obtained.", "points": ["-1.13 | -6.53 | 2.618 | 5.289", "-0.85 | -4.95 | 1.418 | 4.139", "-0.59 | -3.40 | 0.626 | 3.286", "-0.32 | -1.88 | 0.176 | 2.622", "0.00 | 0.00 | 0.000 | 1.920", "0.20 | 1.16 | 0.056 | 1.492", "0.40 | 2.32 | 0.206 | 1.043", "0.60 | 3.48 | 0.416 | 0.587", "0.80 | 4.64 | (0.535) | 0.189", "1.00 | 5.79 | (0.399) | 0.000", "1.18 | 6.86 | (0.676) | 0.280", "1.26 | 7.30 | (1.027) | 0.633", "1.36 | 7.89 | (1.847) | 1.459", "1.45 | 8.41 | (3.059) | 2.675"]}, "repeats": {"HSE06_in_72_sites_at_one_k_point": {"note": "A relaxation energy is a rough one, from an extended curve.", "level_above_valence_band_eV": 0.25, "distance_u½Å": 5.74, "relaxation_energies_eV": [1.27, 2.01], "barriers_eV": {"electron": 0.53}}, "HSE06_in_312_sites_at_one_k_point": {"note": "A relaxation energy is a rough one, from an extended curve.", "level_above_valence_band_eV": 0.2, "distance_u½Å": 5.78, "relaxation_energies_eV": [1.32, 2.08], "barriers_eV": {"electron": 0.46}, "cross_sections_at_300_K_cm²": {"electron": 1.3e-19, "hole": "under 1e-24"}}}, "host_crystal": {"primitive_cell_Å": ["3.1839 0.0000 0.0000", "-1.5920 2.7574 0.0000", "0.0000 0.0000 5.1846"], "supercell_matrix": [[3, -1, 1], [-2, -3, 2], [1, -2, -2]], "nearest_image_Å": 12.6, "means_over_directions_in_r²SCAN": {"optical_permittivity": 5.43, "static_permittivity": 9.95, "mean_longitudinal_optical_phonon_meV": 91}, "masses_of_one_band_and_valley_in_HSE06": {"electron": {"density_of_states": 0.2, "harmonic_mean": 0.2}, "hole": {"density_of_states": 1.4, "harmonic_mean": 0.51}}}, "notes_on_the_results": {"notes_with_values_in_HSE06_unless_they_name_another_method": ["Ge_Ga–F_i(+1) is never the lowest charge (a negative U), by at least 0.03 eV: +2 and 0 are equal at 0.22 eV from the valence band's edge.", "In HISS the level stops moving along the line before it reaches the conduction band. An excited state, which an extended curve may follow, or other motions could still take it there, so this doesn't show that electrons are captured slowly.", "In r²SCAN the level lies outside the gap, so one of the two charges would give up its carrier to a band."]}, "run_times": ["HSE06 relaxation and search for lower electronic states in our DFT code, 3 runs (157 atoms): 20 to 35 s each on one H100.", "HSE06 in our DFT code: both charges' relaxations, the points of both curves, and the searches for lower electronic states, 3 runs (73 to 313 atoms): 114 to 627 s each on one H100.", "HSE06 relaxation of the perfect supercell, and band edges in the primitive cell, in our DFT code (156 atoms): 16 s on one H200.", "HSE06 electron–phonon couplings with the band edges in our DFT code, 2 runs (157 to 313 atoms): 91 to 418 s each on one H100.", "DD-r²SCAN in our DFT code: both charges' relaxations, the points of both curves, and the searches for lower electronic states (157 atoms): 371 s on one H100.", "DD-r²SCAN relaxation of the perfect supercell, and band edges in the primitive cell, in our DFT code (156 atoms): 23 s on one H200.", "HISS in our DFT code: both charges' relaxations, the points of both curves, and the searches for lower electronic states (157 atoms): 285 s on one H100.", "HISS relaxation of the perfect supercell, and band edges in the primitive cell, in our DFT code (156 atoms): 27 s on one H200.", "r²SCAN in our DFT code: both charges' relaxations, the points of both curves, and the searches for lower electronic states (157 atoms): 1,036 s on 32 vCPUs (AMD EPYC 9755).", "r²SCAN relaxation of the perfect supercell, and band edges in the primitive cell, in our DFT code (156 atoms): 24 s on 32 vCPUs (AMD EPYC).", "HSE06 relaxation of the perfect supercell, and band edges in the primitive cell, in our DFT code, 2 runs (72 to 312 atoms): 14 to 24 s each on one H100."]}